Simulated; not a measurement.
{"formula": "CeAu2Si2", "space_group": "I4/mmm", "property": "phonon-limited electrical resistivity", "method": {"name": "An attempt at harmonic phonons and their coupling to each spin's electrons by linear response in PBEsol, without spin–orbit coupling", "program": "dft", "known_error": "It leaves out magnons and disorder of the spins, and in our tests it gave 0.24 to 0.79 times the measured resistivities of seven magnets that are ordered at 300 K, and Fe's current a polarisation of 21%, against 77% measured in a film (arXiv:2412.20531), but no crystal in those tests has f electrons among its bands."}, "notes": ["It's in PBEsol since we don't run r²SCAN's linear response on magnets.", "The remaining notes are on the crystal's structure and ground state.", "A real form can lie above another if it is made at high pressure or temperature. DFT can also misrank two forms, as r²SCAN puts rutile above anatase, and hcp Co above bcc.", "r²SCAN leaves the 4f electron of trivalent Ce at the Fermi level, which can make an insulator a metal. A partly filled 4f shell has several states in r²SCAN, and a calculation can end in one that is up to 0.1 eV per atom above the lowest.", "r²SCAN can give a metal moments that are too large, or that the real one lacks, and can choose the wrong order."], "caution": "The crystal's structure or ground state is in some doubt; see the notes after the results.", "structure": {"cell": {"a": 4.334, "c": 10.183}, "sites": [["Ce", "2a", 0, 0, 0], ["Au", "4d", 0, 0.5, 0.25], ["Si", "4e", 0, 0, 0.3855]], "relaxed_in": "r²SCAN", "starting_structure": "a measured one from the Crystallography Open Database"}, "values": {"resistivity_300K_microohm_cm": null}, "measured": ["The measured Néel temperature is 10 K, by ac susceptibility, on a polycrystal (quoted by Li et al., arXiv:2109.07641, 2021)."], "ground_state": {"method": "r²SCAN", "program": "dft", "energy_above_hull_meV_per_atom": 15, "magnetic_order": "antiferromagnetic", "kind_of_order_is_decided_in_this_method": false}, "notes_on_the_results": {"notes": ["No value is given. Its moments change by 218% with the smearing and k-points of the linear response, so they are too fragile for it. For the linear response, the crystal was first relaxed again in PBEsol, where its volume is 3.4% smaller. The moments within its atoms' spheres are 33% below the ground state's. PBEsol treats the f electrons of Ce as ordinary band electrons, which is wrong where they are nearly localised.", "The remaining notes are on the crystal's structure and ground state.", "The crystal lies 15 meV per atom above another structure of this formula, one from the Materials Project in space group I4/mmm, which starts out like this one and relaxes to a lower minimum.", "In its magnetic order, a distortion strains the crystal by up to 0.4%, which is averaged out in the structure that is given."]}, "run_times": {"this_property": ["PBEsol single point, 2 runs (10 atoms, spin-polarised): 10 s (48 k-points) and 29 s (480 k-points) on 4 vCPUs (AMD EPYC).", "PBEsol relaxation (10 atoms, 192 k-points, spin-polarised, 6 steps): 14 s on 16 vCPUs (AMD EPYC).", "PBEsol DFPT electron–phonon coupling with its ground state and Boltzmann resistivity, with its SCF unconverged (10 atoms, 216 k-points, 8-point q-mesh, spin-polarised): 20 min on 60 vCPUs (AMD EPYC).", "Together these used 20 vCPU-hours."]}}